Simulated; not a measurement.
{"formula": "V7Al45", "space_group": "C2/m", "property": "surface energy and work function", "of": {"face": "(0 0 1)", "terminations": ["VAl6, with Al at 1.20 Å beneath it as cut", "Al, with 2 Al at 0.20 Å and 3 Al at 0.36 Å beneath it as cut"]}, "method": {"name": "r²SCAN on a slab", "program": "dft", "known_error": "In our r²SCAN tests, work functions were 0.2 eV too low on average and up to 0.7 (37 faces of 16 crystals), and five elements' mean surface energies within 21% of measurement; compounds' are untested."}, "notes": ["The surface stress is rough: in our test on one face of a metal, it went from 0.8 to 1.9 N/m with the mesh and the thickness.", "The cut breaks 40.9 Al–Al (2.67 to 2.95 Å) and 6.4 V–Al (2.58 to 2.84 Å) bonds per nm², for the two new faces together.", "The slab's two sides differ, so its energy and stress are their means, and any pair of numbers is in the order of the terminations.", "The slab is bare and stoichiometric. A learned potential (PET-OMat) chose its cut and starting positions, from which r²SCAN relaxed it, with its middle held. A reconstruction may have been missed, and no other thickness was tried."], "structure": {"cell": {"a": 20.714, "b": 7.551, "c": 11.014, "beta": 107.03}, "sites": [["V", "2a", 0, 0, 0], ["V", "4i", 0.2511, 0, 0.2402], ["V", "8j", 0.0856, 0.3307, 0.4185], ["Al", "2d", 0, 0.5, 0.5], ["Al", "4i", 0.0823, 0, 0.4417], ["Al", "4i", 0.0894, 0, 0.8474], ["Al", "4i", 0.1288, 0, 0.1135], ["Al", "4i", 0.2246, 0, 0.9934], ["Al", "4i", 0.2926, 0, 0.5099], ["Al", "4i", 0.375, 0, 0.3628], ["Al", "4i", 0.385, 0, 0.7731], ["Al", "4i", 0.4787, 0, 0.2434], ["Al", "8j", 0.0361, 0.1864, 0.2054], ["Al", "8j", 0.0452, 0.1944, 0.6229], ["Al", "8j", 0.0686, 0.3162, 0.9896], ["Al", "8j", 0.1645, 0.3064, 0.8548], ["Al", "8j", 0.1801, 0.1853, 0.3507], ["Al", "8j", 0.1899, 0.1867, 0.6195], ["Al", "8j", 0.2056, 0.3135, 0.1321]], "relaxed_in": "r²SCAN", "starting_structure": "a calculated one from the Materials Project", "slab": {"atoms": 52, "thickness_A": 10.5, "surface_cell": {"a": 7.55, "b": 11.02, "gamma": 70.0}}}, "values": {"mean_surface_energy_J_per_m2": 1.47, "work_function_eV": [4.47, 4.16], "mean_tensile_surface_stress_averaged_over_directions_N_per_m": 1.6, "outer_atoms_move_out_from_slab_middle_A": [{"Al": {"least": -0.21, "greatest": 0.14}, "V": -0.1}, {"Al": -0.02}]}, "ground_state": {"method": "r²SCAN", "program": "dft", "energy_above_hull_meV_per_atom": 17, "magnetic_order": "none"}, "notes_on_the_results": {"notes": ["Another cut of this face gives 1.46 J/m², as the mean of its two sides.", "Another cut of this face gives 1.52 J/m²."]}, "run_times": {"this_property": ["The learned potential PET-OMat, first guess at the structure, which DFT may not use (52 atoms): 11 s on 4 vCPUs (AMD EPYC).", "The learned potential PET-OMat, screening and relaxations of candidate slabs, 4 runs: from 94 s (at most 112 atoms, 1 face) to 6.2 min (at most 112 atoms, 8 faces) on 16 vCPUs (AMD EPYC), summing to 15 min.", "r²SCAN relaxation in a fixed cell, 8 runs (cell with vacuum): from 4.0 min (52 atoms, 25 k-points, 6 steps) to 16 min (104 atoms, 20 k-points, 5 steps) on 16 vCPUs, summing to 82 min.", "r²SCAN single point, 12 runs: from 64 s (52 atoms, 64 k-points, cell with vacuum) to 14 min (104 atoms, 140 k-points) on 16 vCPUs, summing to 52 min.", "Together these used 40 vCPU-hours.", "These runs were for 8 cuts of its faces together."]}}